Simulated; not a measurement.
{"formula": "BaSb2B2O7", "space_group": "R32", "property": "lattice thermal conductivity", "of": {"temperature_K": 600}, "method": {"name": "the phonons' Boltzmann equation with three-phonon, four-phonon and isotope scattering, and wave-like tunnelling between branches, on forces from r²SCAN", "program": "The DFT code, phono3py 4.13 and FourPhonon 1.3, with our own scripts for the force constants", "known_error": "In our tests near 300 K, some in PBEsol, crystals that were too anharmonic for this method or had imaginary modes came out at 0.3 to 4 times the measured value."}, "notes": ["The crystal is taken as perfectly ordered, and any mixing of its elements on one kind of site, as in a solid solution, would usually lower the conductivity, and greatly if their masses differ widely.", "An element's sites are numbered in the order in which the structure lists them.", "Wavevectors q are in the reciprocal axes of the conventional cell.", "The values leave out spin–orbit coupling.", "The remaining notes are on the crystal's structure and ground state.", "The gap in r²SCAN is typically 20 to 30% too narrow, by our tests."], "caution": "Some of these results are doubtful; see the notes after them.", "structure": {"cell": {"a": 5.102, "c": 22.035}, "sites": [["Ba", "3a", 0, 0, 0], ["Sb", "6c", 0, 0, 0.209], ["B", "6c", 0, 0, 0.4337], ["O", "3b", 0, 0, 0.5], ["O", "18f", 0.0282, 0.5672, 0.0749]], "relaxed_in": "r²SCAN", "starting_structure": "a calculated one, made by putting other elements into a structure from the Materials Project or the Crystallography Open Database and relaxing it with the learned potential PET-OMat"}, "values": {"conductivity_W_per_m_K": null}, "ground_state": {"method": "r²SCAN", "program": "dft", "energy_above_hull_meV_per_atom": 8, "magnetic_order": "none"}, "notes_on_the_results": {"notes": ["The conductivity isn't settled, since the calculation gives its phonons a mean width of 12.3% of their frequencies, which is too wide for the method, whose limit is 8%. That width may be the method's error, since the crystal has stiff bonds, with phonons up to 1049 cm⁻¹, and where such bonds swing, as in a molecular ion, this method can overstate four-phonon scattering. Without four-phonon scattering, whose calculated rates are unsure once they are so high, the mean width would be 5.6%. The fitted force constants give no imaginary phonon.", "The solution itself came to 0.92 W/(m K), as a mean over directions. That and the figures below may be far off, and count as no values. In our tests, crystals that were too anharmonic mostly came out at 0.4 to 0.9 times their measured conductivities, but CuI at 4 times. The force constants were fitted to the forces in 118 randomly displaced supercells, with Born charges found by perturbation theory with r²SCAN.", "By direction, the solution came to 1.04 W/(m K) in the plane of a and b, and 0.67 along c.", "The heat capacity is 2.64 MJ/(m³ K). In displacements as large as classical thermal motion's, the cubic forces are 20% of the harmonic ones. The strongest bonds set that figure, which says little of a loosely held atom. Over all the modes, most of which carry little heat, the phonons' widths are on average 12.3% of their frequencies, and would be 5.6% without four-phonon scattering. Four-phonon collisions make 50% of the scattering of those that carry the heat.", "Half of the heat is carried by phonons below 64 cm⁻¹, and nine tenths below 533, in a spectrum that reaches 1049 and whose widest gap runs from 555 to 647. Half is carried by free paths of over 1.1 nm, in modes that hold 3.1% of the heat capacity. Half is carried by phonons that are faster than 2.2 km/s, and half by those that live longer than 0.55 ps. These medians follow whichever modes still carry the heat, so more scattering can raise them.", "By frequency, in steps of 100 cm⁻¹ from zero, the shares of the heat are 62, 20, 2, 2, 3, 3, 1, 2 and 1%, with 4% above 900. By branch, counted from the lowest at each wavevector, the first 6 carry 20, 23, 9, 5, 3 and 2%, and the other 30 together 39%.", "These are the 8 modes with the largest shares of the heat on this mesh of 729 wavevectors, each with its number of equivalent wavevectors, its frequency, speed and lifetime, and their joint share: branch 2 at q = (1/9, 0, 0), ×6, 26 cm⁻¹, 2.5 km/s, 5.8 ps, 4.1%; branch 2 at q = (0, 1/9, 1/3), ×6, 30 cm⁻¹, 2.8 km/s, 5.4 ps, 3.8%; branch 3 at q = (0, 0, 1/3), ×2, 21 cm⁻¹, 4.1 km/s, 6.9 ps, 2.4%; branch 1 at q = (0, 1/9, 1/3), ×6, 25 cm⁻¹, 2.4 km/s, 4.2 ps, 2.3%; branch 1 at q = (1/9, 0, 0), ×6, 17 cm⁻¹, 2.2 km/s, 3.7 ps, 2.0%; branch 2 at q = (1/9, 1/9, 1/3), ×12, 45 cm⁻¹, 2.5 km/s, 1.7 ps, 1.5%; branch 2 at q = (1/9, 0, 1/3), ×6, 26 cm⁻¹, 2.2 km/s, 3.0 ps, 1.4%; branch 1 at q = (1/9, 0, 1/3), ×6, 23 cm⁻¹, 2.5 km/s, 2.4 ps, 1.3%. The modes nearest Γ also stand for the longer waves that the mesh misses, so their shares, and those of the lowest frequencies, depend on the mesh. The four-phonon rates are sampled at random, so the lifetime and share of a mode that is scattered mostly that way can be far off.", "It would be 67% higher without four-phonon scattering, the same with one isotope of each element, and the same by relaxation times, which treat every collision as resisting the flow. Tunnelling between modes gives 59% of it, or 0.54 W/(m K), which is left out of the shares of the heat above. Our own correction for the longest sound waves, which phono3py's mesh samples poorly, gives 3% of the conductivity. In grains of 100 nm, whose walls scatter every phonon, it is 0.90 W/(m K), or 98% as much. That includes 0.54 W/(m K) of tunnelling, which was calculated again with the walls' scattering added to the modes' widths. Of the heat in those grains, tunnelling aside, half is carried below 67 cm⁻¹ and nine tenths below 534, and the lowest three branches carry 50%. With tunnelling, the conductivity within such a grain is 1.03 W/(m K) along a, 1.03 along b and 0.65 along c. Tunnelling isn't calculated again for the mean values without four-phonon scattering and with one isotope of each element, but is held at 0.54 W/(m K).", "By the fitted force constants, the lowest optical mode at Γ is 66 cm⁻¹, with 51% of its kinetic energy on O (50% on O2) and 43% on Ba; and the lowest mode of the waves that double the cell, at q = (1/2, 0, 1/2), is 36 cm⁻¹, moving the atoms mostly perpendicular to c, with 44% of its kinetic energy on Ba, 28% on O (26% on O2) and 26% on Sb. Under 40 cm⁻¹ the fit can be off by tens of cm⁻¹, and can hide a weak instability. A mode can be low because its atoms are heavy, so these shares needn't show which atom is held most loosely.", "At 600 K its phonons are strongly damped. Heat then also shifts their frequencies, which is left out, and can change the value by a third or more. The widths and the four-phonon share may be too high, and the conductivity too low, since the crystal has stiff bonds, with phonons up to 1049 cm⁻¹, and where such bonds swing, as in a molecular ion, this method can overstate four-phonon scattering.", "A separate calculation of its harmonic spectrum, by frozen waves, found no imaginary mode at its own wavevectors."]}, "run_times": {"this_property": ["Drawing of randomly displaced supercells: 2 s on 4 vCPUs (AMD EPYC).", "r²SCAN single point, 82 runs: from 12 s (36 atoms, 2×2×2 k-mesh) to 23 s (60 atoms, 4 k-points) on 4 vCPUs (AMD EPYC), summing to 24 min.", "r²SCAN single point, 40 runs (60 atoms): from 5 s (6 k-points) to 14 s (12 k-points) on 16 vCPUs (AMD EPYC), summing to 6.2 min.", "r²SCAN DFPT permittivity and Born charges with their ground state (12 atoms, 64 k-points, further k-points of its own for the field's response): 10 s on 16 vCPUs (AMD EPYC).", "phono3py and FourPhonon, phonon Boltzmann transport with three-phonon scattering and randomly sampled four-phonon processes, after a fit of force constants to given forces (12 atoms, 729 three-phonon q-points): 3.0 min on 16 vCPUs (AMD EPYC).", "Together these used 4.1 vCPU-hours."]}}